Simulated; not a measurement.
{"formula": "Sc3Pt12Al", "space_group": "P4/mmm", "property": "relaxed structure and formation energy", "method": {"name": "r²SCAN", "program": "our DFT code", "known_error": "On alloys and other crystals with few anions or none in our tests, it missed measured formation enthalpies by 0.05 eV per atom and volumes by 1.5% on average. Its competing phases and elements may have used any of our builds. Put on one zero, their energies agreed within 0.13 meV per atom in nine of ten, but about one magnetic run in fifty ended in another state."}, "notes": ["A learned potential took the relaxation's first steps, and DFT finished it. No distortion of lower symmetry was looked for, except any that an order of spins or orbitals brings, so the crystal may be unstable against one.", "The values with spin–orbit coupling rest on a further run, with no atom moved. All the others leave it out. In our tests on six compounds, our DFT code and VASP differed by 0.01 eV per atom on average in the coupling's effect on the formation energy.", "The hull is built from a list of measured and predicted phases of these elements, in the same method. Most of those were relaxed by a learned potential and then loosely by DFT, which in a few left the potential's cell as it was.", "In our tests the cohesive energies of 22 transition metals missed by 0.4 eV per atom on average, and a compound carries its elements' errors in proportion.", "The states at the Fermi level are averaged over about 0.1 eV.", "A label such as Sc1 counts that element's sites, in the structure's order.", "The formation energy is relative to hcp Sc (ferromagnetic in r²SCAN, unlike the real metal; the moments lower that metal by about 40 meV per Sc atom), fcc Pt and fcc Al.", "Our list of phases has no other structure of this formula, so none was compared."], "values": {"formation_energy_eV_per_atom": -1.021, "energy_above_hull_meV_per_atom": 3, "cohesive_energy_eV_per_atom": 6.26, "band_gap_eV": 0.0, "states_at_fermi_level_per_eV_per_atom": 0.67, "unenhanced_sommerfeld_coefficient_mJ_per_K2_per_mol_of_atoms": 1.57, "density_g_per_cm3": 16.78, "volume_Å3_per_atom": 15.48, "magnetic_order": "none", "formation_energy_with_spin_orbit_eV_per_atom": -0.989, "band_gap_with_spin_orbit_eV": 0.0, "states_at_fermi_level_with_spin_orbit_per_eV_per_atom": 0.67, "dimensions_of_bonding": 3, "is_polar": false, "nearest_neighbours_Å": {"Pt–Al": 2.74, "Pt–Pt": 2.74, "Sc–Pt": 2.8}, "neighbours": {"Sc1 and Sc2": "12 Pt at 2.80 to 2.82 Å [cuboctahedron]", "Pt1, Pt3 and Pt4": "4 Sc at 2.80 to 2.81 Å and 8 Pt at 2.80 to 2.82 Å [cuboctahedron]", "Pt2": "8 Pt at 2.74 Å and 4 Al at 2.80 Å [cuboctahedron]", "Pt5": "8 Pt (2 at 2.74, 4 at 2.80 and 2 at 2.81 Å), 2 Al at 2.74 Å and 2 Sc at 2.82 Å [cuboctahedron]", "Al": "12 Pt (8 at 2.74 and 4 at 2.80 Å) [cuboctahedron]"}, "shortest_distances_of_other_pairs_Å": {"Sc–Al": 3.9, "Sc–Sc": 3.96, "Al–Al": 3.96}, "lowest_mixture_of_other_formulas": [{"formula": "ScPt3", "space_group": "Pm-3m", "share_of_atoms": 0.75, "formation_energy_eV_per_atom": -1.119, "structure_is_from": "the Materials Project"}, {"formula": "Pt3Al", "space_group": "P4/mbm", "share_of_atoms": 0.25, "formation_energy_eV_per_atom": -0.736, "structure_is_from": "the Materials Project"}], "energy_above_that_mixture_meV_per_atom": 3}, "structure": {"cell": {"a": 3.962, "c": 15.78}, "sites": [["Sc", "1a", 0, 0, 0], ["Sc", "2g", 0, 0, 0.2529], ["Pt", "1c", 0.5, 0.5, 0], ["Pt", "1d", 0.5, 0.5, 0.5], ["Pt", "2h", 0.5, 0.5, 0.2535], ["Pt", "4i", 0, 0.5, 0.1265], ["Pt", "4i", 0, 0.5, 0.3801], ["Al", "1b", 0, 0, 0.5]], "relaxed_in": "r²SCAN", "before_relaxation": {"source": "a calculated one from the Alexandria database", "space_group": "P4/mmm", "cell": {"a": 3.994, "c": 15.872}, "sites": [["Sc", "1a", 0, 0, 0], ["Sc", "2g", 0, 0, 0.2526], ["Pt", "1c", 0.5, 0.5, 0], ["Pt", "1d", 0.5, 0.5, 0.5], ["Pt", "2h", 0.5, 0.5, 0.2534], ["Pt", "4i", 0, 0.5, 0.1264], ["Pt", "4i", 0, 0.5, 0.3798], ["Al", "1b", 0, 0, 0.5]]}}, "notes_on_the_results": {"notes": ["The relaxed crystal is itself among the listed phases, one from Alexandria.", "No lower state came from starting with parallel or opposed spins."]}, "run_times": {"relaxation_and_ground_state": ["The learned potential PET-MAD, first guess at the structure, which DFT may not use (16 atoms): 14 s on 4 vCPUs (Intel Xeon).", "Our DFT code, r²SCAN single point, 2 runs (16 atoms): 26 s (243 k-points, light settings) and 32 s (32 k-points, spin-polarised) on 4 vCPUs (Intel Xeon).", "Our DFT code, r²SCAN single point, 13 runs (16 atoms): from 13 s (243 k-points, spin-polarised, light settings) to 24 s (864 k-points) on 16 vCPUs, summing to 3.6 min.", "Our DFT code, r²SCAN relaxation (16 atoms, 196 k-points, 4 steps): 15 s on 16 vCPUs (Intel Xeon).", "Our DFT code, r²SCAN single point with band energies (16 atoms, 196 k-points, bands at 111 k-points): 24 s on 16 vCPUs (Intel Xeon).", "Our DFT code, r²SCAN single point with density of states (16 atoms, 98 k-points, 784-point k-mesh for the density of states): 22 s on 16 vCPUs (Intel Xeon).", "Our DFT code, r²SCAN+SOC single point with density of states (16 atoms, 98 k-points, 784-point k-mesh for the density of states): 26 s on 16 vCPUs (AMD EPYC).", "Together these used 86 vCPU-minutes."]}}